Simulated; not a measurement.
{"formula": "MgCO3", "space_group": "R-3c", "property": "the elastic constants, and the bulk, shear and Young's moduli", "method": {"name": "small strains, starting from the crystal as relaxed in r²SCAN", "program": "our DFT code", "run_in": "r²SCAN", "as_run": ["Our DFT code strained the relaxed crystal, in r²SCAN."], "by_quantity": ["bulk modulus: r²SCAN, Hill's mean"], "in_general": "The cell is strained slightly along each independent direction, its atoms are relaxed, and the elastic constants are read from the stresses, in the ground state's own method and magnetic order. The moduli are Hill's means for a dense polycrystal at 0 K. They say how a perfect crystal gives at first, and nothing of when it yields or breaks. Our DFT code, VASP or ABINIT gives the forces and stresses, and our own scripts fit the constants to them. Outside our DFT code they also relax the atoms, and they correct VASP's stress for its cutoff."}, "notes": ["Our DFT code strained the relaxed crystal, in r²SCAN."], "structure": {"cell": {"a": 4.636, "c": 14.949}, "sites": [["Mg", "6b", 0, 0, 0], ["C", "6a", 0, 0, 0.25], ["O", "18e", 0.277, 0, 0.25]], "relaxed_in": "r²SCAN", "starting_structure": "a measured one from the Crystallography Open Database"}, "values": {"bulk_modulus_in_GPa": 117, "shear_modulus_in_GPa": 72, "Young's_modulus_in_GPa": 179}, "notes_on_the_results": {"notes": ["Elastic constants in GPa (atoms relaxed under strains of about 1%, x along a and y in the plane of a and b): C₁₁ = 269, C₁₂ = 76.4, C₁₃ = 60.8, C₃₃ = 160, C₄₄ = 59.2, C₁₄ = 20.6.", "A polycrystal, by Hill's mean: bulk modulus 117 GPa, shear modulus 71.7 GPa, Young's modulus 179 GPa, Poisson's ratio 0.25."]}, "run_times": {"this_calculation": ["Our DFT code, r²SCAN relaxation in a fixed cell for the elastic constants, 4 runs (10 atoms, 200 k-points): from 8 s (5 steps) to 17 s (6 steps) on 16 vCPUs (Intel Xeon), summing to 43 s."]}}